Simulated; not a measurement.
{"formula": "Ta2FePt9", "space_group": "P4/mmm", "property": "orbital make-up of the electronic states", "method": {"name": "r²SCAN, with Löwdin's projections of the states", "program": "our DFT code", "known_error": "In our tests on 61 crystals, our DFT code and VASP agreed within 0.05 eV on a centre and 1 point on a share nine times in ten, but another choice of orbitals often changes a share by 10 to 60% of itself, and typically moves a centre by 0.1 eV, or by 0.3 for an early metal's d and 0.7 for a metal's p."}, "notes": ["Our DFT code projects the states on free atoms' orbitals, made orthogonal by Löwdin's method, and our own script averages over energy, so counts and shares are approximate.", "A shell's centre is the mean energy of the middle 80% of its filled states, over all its element's atoms, and its marks are the means around their 10% and 90% points. Its count includes its share of the bonds, so a formally empty shell has one too.", "Energies are from the Fermi level, and states are counted down to −12 eV, or −17 for Ta 5d. A shell may have gaps between its marks, so its centre is a mean and needn't be a level. Weight in a distant band can pull a mark far out, and the centre too.", "Densities of states are of both spins, and are converged to about 5%, except beside narrow peaks and in dips. Those at the Fermi level are averaged over about 0.1 eV, so beside a steep edge they take in its tail.", "The rest of the states lies in shells that aren't named, such as most elements' outer s, or in no orbital, as between the atoms. Most metals' empty p shells aren't projected on, so their neighbours' counts and shares take in part of that weight.", "These states are calculated without spin–orbit coupling, which would split Pt 5d and Ta 5d.", "The remaining notes are on the crystal's structure and ground state.", "r²SCAN puts the magnetic metals Cr, Fe and Co too low in energy beside many of their compounds, so one that has been made can seem unstable, most of all where that element is among its competing phases.", "r²SCAN can give a metal moments that are too large, or that the real one lacks, and can choose the wrong order."], "caution": "The crystal's structure or ground state is in some doubt; see the notes after the results.", "values": {"filled_shells": {"Ta 5d": {"electrons_per_atom": 3.8, "centre_eV": -4.55, "lower_mark_eV": -7.3, "upper_mark_eV": -1.5}, "Fe 3d": {"electrons_per_atom": 6.4, "centre_eV": -3.73, "lower_mark_eV": -5.8, "upper_mark_eV": -0.9}, "Pt 5d": {"electrons_per_atom": 8.9, "centre_eV": -4.23, "lower_mark_eV": -6.8, "upper_mark_eV": -1.6}}, "states_at_the_fermi_level_per_eV_per_atom": 0.15, "mean_states_per_eV_per_atom_in_ranges_from_the_fermi_level": {"−1.5 to 0 eV": 0.52, "−0.3 to 0 eV": 0.33, "0 to 0.3 eV": 0.28, "0 to 1.5 eV": 0.99}, "shares_at_the_fermi_level_percent": {"Pt 5d": 37, "Ta 5d": 24, "Fe 3d": 23, "the rest": 15}, "states_at_the_fermi_level_per_eV_per_atom_of_its_element": {"Ta 5d": 0.21, "Fe 3d": 0.41, "Pt 5d": 0.074}}, "structure": {"cell": {"a": 3.955, "c": 11.793}, "sites": [["Ta", "2g", 0, 0, 0.3248], ["Fe", "1a", 0, 0, 0], ["Pt", "1c", 0.5, 0.5, 0], ["Pt", "2e", 0, 0.5, 0.5], ["Pt", "2h", 0.5, 0.5, 0.3348], ["Pt", "4i", 0, 0.5, 0.1684]], "relaxed_in": "r²SCAN", "starting_structure": "a calculated one from the Alexandria database"}, "ground_state": {"method": "r²SCAN", "program": "our DFT code", "energy_above_hull_meV_per_atom": 37, "magnetic_order": "antiferromagnetic"}, "notes_on_the_results": {"notes": ["Within 1.5 eV of the Fermi level the density of states, per eV and atom and averaged over about 0.1 eV, is highest (1.42) at +0.85 eV. Within 1.5 eV of the Fermi level it is lowest (0.14) at +0.05 eV.", "The remaining notes are on the crystal's structure and ground state.", "In its magnetic order, a distortion strains the crystal by up to 0.4%, which is averaged out in the structure that is given.", "Spin–orbit coupling takes the ground state's density of states at the Fermi level from 0.15 to 0.19 per eV per atom."]}, "run_times": {"this_property": ["Our DFT code, r²SCAN single point with density of states (24 atoms, 225 k-points, 1,377-point k-mesh for the density of states, spin-polarised): 10 min on 16 vCPUs (AMD EPYC)."]}}